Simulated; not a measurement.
{"formula": "Ba2FeIr3O12", "space_group": "R-3m", "property": "magnetocrystalline anisotropy and orbital moments", "method": {"name": "r²SCAN with spin–orbit coupling, by second variation with a local stand-in for r²SCAN's exchange–correlation kernel in the spins' response", "program": "dft", "known_error": "On 20 ferromagnetic metals in our tests, given their measured structures and orders, it had the measured easy direction for 15 and the anisotropy constant within a factor of two for 10, but another order can reverse its sign."}, "notes": ["These values belong to the calculated collinear order, which may well not be the real one, and another order would have others.", "The finest k-mesh has 1,944 points, with 136 empty bands and a smearing of 0.1 eV.", "In the calculated order, spins are opposed in all of the Fe–Ir pairs at 3.47 Å and in none of the Ir–Ir pairs at 3.52 Å. The real crystal's pattern can be another.", "An element's sites are numbered as they come in the structure.", "The remaining notes are on the crystal's structure and ground state.", "Without a U, r²SCAN can turn an insulating oxide or halide with moments into a metal.", "The magnetic orders were compared without spin–orbit coupling, which is strong on Ir, and can change which is lowest.", "r²SCAN can give a metal moments that are too large, or that the real one lacks, and can choose the wrong order."], "caution": "The crystal's structure or ground state is in some doubt; see the notes after the results.", "values": {"anisotropy_constant_MJ_per_m3": null}, "structure": {"cell": {"a": 7.031, "c": 16.877}, "sites": [["Ba", "6c", 0, 0, 0.3556], ["Fe", "3a", 0, 0, 0], ["Ir", "9d", 0.5, 0, 0.5], ["O", "18h", 0.1271, 0.8729, 0.9418], ["O", "18h", 0.1343, 0.8657, 0.2022]], "relaxed_in": "r²SCAN", "starting_structure": "a calculated one from the Alexandria database"}, "ground_state": {"method": "r²SCAN", "program": "dft", "energy_above_hull_meV_per_atom": 37, "magnetic_order": "ferrimagnetic", "kind_of_order_is_decided_in_this_method": false}, "notes_on_the_results": {"notes": ["None of the figures below is given as a value, since it is an oxide or a halide that comes out as a metal, which is often false and then spoils the anisotropy.", "Spin–orbit coupling is added to the collinear state by second variation. In r²SCAN the spin moments within atomic spheres are Fe −2.50, Ir 0.53, O1 0.14, O2 0.07 μB. The net spin moment gives μ₀M = 0.05 T. The magnetic atoms are taken to be those of Fe and Ir.", "The spins come out lying in the plane at right angles to c. Along c they cost 3.57 meV per magnetic atom more, so K = −9.50 MJ/m³, to within about 0.20 from the k-points and their smearing.", "Orbital moments within atomic spheres, in second variation, with the spins along c and then along a, and positive where parallel to the atom's spin: Fe 0.009 and 0.038; Ir 0.133 and 0.032; O1 0.009 and 0.011; O2 0.004 and 0.013 μB.", "The remaining notes are on the crystal's structure and ground state.", "The crystal's relaxation moved far from the starting structure.", "The magnetic order is undecided, since the lowest states are too close to rank with confidence.", "Spin–orbit coupling takes the ground state's density of states at the Fermi level from 0.23 to 0.29 per eV per atom."]}, "run_times": {"this_property": ["r²SCAN single point with force-theorem magnetic anisotropy, 2 runs (18 atoms, 243 k-points, spin-polarised): 25 s and 3.4 min (1,944-point k-mesh for the non-self-consistent bands) on 16 vCPUs.", "pymatgen, Ewald sums of magnetic dipoles: 1 s on 4 vCPUs (Intel Xeon).", "Together these used 61 vCPU-minutes."]}}